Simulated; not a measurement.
{"formula": "FeC4O4Br2", "space_group": "C2", "property": "Mössbauer parameters", "of": {"nucleus": "57Fe"}, "method": {"name": "r²SCAN+rVV10", "program": "dft", "known_error": "In our tests its isomer shifts missed 37 measured ones by 0.07 mm/s on average, and its splittings were typically a quarter off, but far more in FeSi, FeP and FeSe and where d orbitals are nearly degenerate."}, "notes": ["The isomer shift is against α-iron, at room temperature, from the density at the nucleus by a straight line that is fitted to the measured shifts of 37 sites.", "The remaining notes are on the crystal's structure and ground state.", "In a compound of low-spin Fe, Co or Ni without moments, the gap in r²SCAN+U+rVV10 can be too wide as well as too narrow."], "values": {"sites": {"Fe1": {"isomer_shift_mm_per_s": -0.08, "quadrupole_splitting_mm_per_s": -0.43, "Vzz_1e21_V_per_m2": -2.51, "asymmetry": 0.45, "Vzz_axis": "towards a neighbouring C"}, "Fe2": {"isomer_shift_mm_per_s": -0.08, "quadrupole_splitting_mm_per_s": -0.48, "Vzz_1e21_V_per_m2": -2.79, "asymmetry": 0.44, "Vzz_axis": "towards a neighbouring C"}}, "mean_isomer_shift_mm_per_s": -0.08}, "structure": {"cell": {"a": 6.708, "b": 10.101, "c": 12.17, "beta": 103.57}, "sites": [["Fe", "2a", 0, 0, 0], ["Fe", "2b", 0, 0.1776, 0.5], ["C", "4c", 0.0816, 0.8819, 0.9071], ["C", "4c", 0.151, 0.0574, 0.5957], ["C", "4c", 0.1971, 0.1904, 0.416], ["C", "4c", 0.2618, 0.0161, 0.0913], ["O", "4c", 0.1347, 0.8133, 0.8464], ["O", "4c", 0.0779, 0.5295, 0.8547], ["O", "4c", 0.1778, 0.6985, 0.6315], ["O", "4c", 0.2462, 0.9847, 0.6566], ["Br", "4c", 0.1096, 0.1677, 0.879], ["Br", "4c", 0.207, 0.3475, 0.6209]], "relaxed_in": "r²SCAN+U+rVV10 (U = 2.5 eV on Fe)", "starting_structure": "a calculated one from the Materials Cloud three-dimensional crystals database, as copied in the data set Massive Atomic Diversity"}, "ground_state": {"method": "r²SCAN+U+rVV10", "program": "dft", "energy_above_hull_meV_per_atom": 410, "magnetic_order": "none"}, "notes_on_the_results": {"notes": ["The parameters are for atoms at rest. Velocities are for the γ ray of 14.41 keV. They are calculated without the U, on the structure that r²SCAN+U+rVV10 gave. The splitting has the sign of eQVzz, for the excited level's tabulated quadrupole moment Q of +160 mb (Stone, IAEA, INDC(NDS)-0833, 2021). A site's number counts its element's sites in the structure's order.", "By Löwdin's projections, Fe1's d orbitals hold 6.80 electrons, and dxy + dx²−y² − (dxz + dyz)/2 − dz² is +0.09, with z along the axis of Vzz; Fe2's d orbitals hold 6.80 electrons, and dxy + dx²−y² − (dxz + dyz)/2 − dz² is +0.08, with z along the axis of Vzz. These counts move charge from anions to cations, so they compare only between sites with like neighbours, and to about 0.03 electron. A positive imbalance makes Vzz more positive, but uneven p orbitals, which aren't counted, often outweigh it."]}, "run_times": {"this_property": ["r²SCAN+rVV10 single point (22 atoms, 32 k-points): 22 s on 4 vCPUs (Intel Xeon).", "r²SCAN+rVV10 single point (22 atoms, 108 k-points): 15 s on 16 vCPUs (Intel Xeon).", "r²SCAN+rVV10 single point with electric field gradients (22 atoms, 108 k-points): 22 s on 16 vCPUs (Intel Xeon).", "r²SCAN+rVV10 single point (22 atoms, 108 k-points): 32 s on 16 vCPUs (Intel Xeon).", "Together these used 20 vCPU-minutes."]}}